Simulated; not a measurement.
{"series": "C on As's site in different crystals, at a charge of −1, as a scatterer of heat", "what_changes": "the host, in order of its own conductivity", "about": "These values are gathered from the members' own records, and the series may have further members that aren't given here. A pair of members is compared in the methods that have both. The methods disagree on it if two put it in opposite orders, each by more than any stated margin, and it's otherwise too close to tell if one is within that margin. Signs are counted likewise. A percentage is null where the mean size is within the margin. Agreement between methods doesn't show that they're right.", "quantities": [{"quantity": "the thermal resistivity that 1e20 defects per cm³ add at 300 K, in m K/kW", "methods_and_checks": ["Each value is from VASP's force constants in that method, our T-matrix for one defect, and phono3py's Boltzmann equation, with our own sum over the three lowest branches. HSE06 and PBEsol take part of their force constants from r²SCAN, so the three aren't independent. Scattering by free carriers is left out, and for dopants that give them the measured added resistivity is typically four times r²SCAN's. For other impurities r²SCAN's is typically off by a factor of 1.6, either way. Both missed our pass mark of 1.5. Defects nearly always lower the conductivity, so the tally of signs says little here."], "members": [{"member": "InAs", "r²SCAN": 13.0, "HSE06": 11.0, "PBEsol": 15.1}, {"member": "GaAs", "r²SCAN": 8.95, "HSE06": 8.33, "PBEsol": 8.92}, {"member": "AlAs", "r²SCAN": 11.2, "HSE06": 11.1, "PBEsol": 11.7}, {"member": "BAs", "r²SCAN": 4.09, "HSE06": 3.91, "PBEsol": 4.1}], "agreement": {"all methods": {"on_each_member's_sign": {"agree": 4, "disagree": 0}, "on_each_pair's_order": {"agree": 5, "disagree": 1}}, "HSE06 against r²SCAN": {"on_each_member's_sign": {"agree": 4, "disagree": 0}, "on_each_pair's_order": {"agree": 5, "disagree": 1}, "mean_difference": -0.725, "mean_absolute_difference_as_percent_of_the_mean_size": 7.8, "mean_absolute_difference_in_changes_between_members_as_percent_of_their_mean_size": 21.2}, "PBEsol against r²SCAN": {"on_each_member's_sign": {"agree": 4, "disagree": 0}, "on_each_pair's_order": {"agree": 6, "disagree": 0}, "mean_difference": 0.645, "mean_absolute_difference_as_percent_of_the_mean_size": 7.1, "mean_absolute_difference_in_changes_between_members_as_percent_of_their_mean_size": 23.7}}}, {"quantity": "the fall in the conductivity, as a mean over directions, at 300 K with 1e20 defects per cm³, in per cent", "methods_and_checks": ["Each value is from VASP's force constants in that method, our T-matrix for one defect, and phono3py's Boltzmann equation, with our own sum over the three lowest branches. HSE06 and PBEsol take part of their force constants from r²SCAN, so the three aren't independent. Scattering by free carriers is left out, and for dopants that give them the measured added resistivity is typically four times r²SCAN's. For other impurities r²SCAN's is typically off by a factor of 1.6, either way. Both missed our pass mark of 1.5. Defects nearly always lower the conductivity, so the tally of signs says little here."], "members": [{"member": "InAs", "r²SCAN": 24.8, "HSE06": 23.8, "PBEsol": 24.6}, {"member": "GaAs", "r²SCAN": 27.9, "HSE06": 28.1, "PBEsol": 24.8}, {"member": "AlAs", "r²SCAN": 52.8, "HSE06": 52.5, "PBEsol": 45.2}, {"member": "BAs", "r²SCAN": 85.5, "HSE06": 86.4, "PBEsol": 83.6}], "agreement": {"margin": 1.0, "all methods": {"on_each_member's_sign": {"agree": 4, "disagree": 0}, "on_each_pair's_order": {"agree": 5, "disagree": 0, "too_close_to_tell": 1}}, "HSE06 against r²SCAN": {"on_each_member's_sign": {"agree": 4, "disagree": 0}, "on_each_pair's_order": {"agree": 6, "disagree": 0}, "mean_difference": -0.05, "mean_absolute_difference_as_percent_of_the_mean_size": 1.3, "mean_absolute_difference_in_changes_between_members_as_percent_of_their_mean_size": 3.0}, "PBEsol against r²SCAN": {"on_each_member's_sign": {"agree": 4, "disagree": 0}, "on_each_pair's_order": {"agree": 5, "disagree": 0, "too_close_to_tell": 1}, "mean_difference": -3.2, "mean_absolute_difference_as_percent_of_the_mean_size": 6.7, "mean_absolute_difference_in_changes_between_members_as_percent_of_their_mean_size": 11.3}}}, {"quantity": "the guest's mean stiffness against being moved alone, as a change in per cent from that of the atom that it replaces", "methods_and_checks": ["Each value is from VASP's force constants in that method, our T-matrix for one defect, and phono3py's Boltzmann equation, with our own sum over the three lowest branches. HSE06 and PBEsol take part of their force constants from r²SCAN, so the three aren't independent. Scattering by free carriers is left out, and for dopants that give them the measured added resistivity is typically four times r²SCAN's. For other impurities r²SCAN's is typically off by a factor of 1.6, either way. Both missed our pass mark of 1.5."], "members": [{"member": "InAs", "r²SCAN": 26.0, "HSE06": 27.0, "PBEsol": 29.0}, {"member": "GaAs", "r²SCAN": 26.0, "HSE06": 25.0, "PBEsol": 28.0}, {"member": "AlAs", "r²SCAN": 35.0, "HSE06": 35.0, "PBEsol": 40.0}, {"member": "BAs", "r²SCAN": -6.0, "HSE06": -3.0, "PBEsol": -2.0}], "agreement": {"margin": 2.0, "all methods": {"on_each_member's_sign": {"agree": 3, "disagree": 0, "too_close_to_tell": 1}, "on_each_pair's_order": {"agree": 5, "disagree": 0, "too_close_to_tell": 1}}, "HSE06 against r²SCAN": {"on_each_member's_sign": {"agree": 4, "disagree": 0}, "on_each_pair's_order": {"agree": 5, "disagree": 0, "too_close_to_tell": 1}, "mean_difference": 0.75, "mean_absolute_difference_as_percent_of_the_mean_size": 5.4, "mean_absolute_difference_in_changes_between_members_as_percent_of_their_mean_size": 10.6}, "PBEsol against r²SCAN": {"on_each_member's_sign": {"agree": 3, "disagree": 0, "too_close_to_tell": 1}, "on_each_pair's_order": {"agree": 5, "disagree": 0, "too_close_to_tell": 1}, "mean_difference": 3.5, "mean_absolute_difference_as_percent_of_the_mean_size": 15.1, "mean_absolute_difference_in_changes_between_members_as_percent_of_their_mean_size": 8.1}}}]}